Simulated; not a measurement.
{"formula": "Pt4SeS3", "space_group": "P-4m2", "property": "piezoelectric response", "method": {"name": "r²SCAN, from the Berry phases and stresses of strained cells, the Born charges and the vibrations at Γ, at 0 K", "program": "dft", "known_error": "In our tests of r²SCAN on three crystals like wurtzite, d₃₃ was 2 to 20% from the measured one, and a soft crystal's coefficients, or those whose electrons' and atoms' parts largely cancel, can be much further off."}, "notes": ["The coefficients are the independent ones of one domain, in Voigt's notation, with x along a and y in the plane of a and b. e is for a held strain, and d for a free crystal. Both change sign in the inverted crystal.", "The values leave out spin–orbit coupling."], "caution": "Some of these results are doubtful; see the notes after them.", "values": {"largest_longitudinal_e_C_per_m2": 0.05, "largest_longitudinal_d_pC_per_N": 1.0, "largest_shear_d_pC_per_N": 2.7, "size_of_hydrostatic_d_pC_per_N": 0.0, "largest_longitudinal_g_mV_m_per_N": 7.8, "largest_thickness_coupling_k2_percent": 0.0, "largest_shear_thickness_coupling_k2_percent": 0.2, "largest_clamped_film_e31f_C_per_m2": 0.11, "largest_harvesting_figure_GPa": 0.11, "e_C_per_m2": {"e15": -0.07, "e31": 0.02}, "d_pC_per_N": {"d15": -2.7, "d31": 0.1}, "elastic_constants_GPa": {"C11": 202, "C12": 55.7, "C13": 122, "C33": 309, "C44": 25.3, "C66": 10.9}}, "structure": {"cell": {"a": 3.536, "c": 12.395}, "sites": [["Pt", "2g", 0, 0.5, 0.1331], ["Pt", "2g", 0, 0.5, 0.6221], ["Se", "1a", 0, 0, 0], ["S", "1d", 0, 0, 0.5], ["S", "2e", 0, 0, 0.2556]], "relaxed_in": "r²SCAN", "starting_structure": "a calculated one from the Materials Project"}, "ground_state": {"method": "r²SCAN", "program": "dft", "energy_above_hull_meV_per_atom": 14, "magnetic_order": "none"}, "notes_on_the_results": {"notes": ["The longitudinal e is largest in size along (x, y, z) = (0.82, 0.00, 0.58), at −0.05 C/m². Of that, +0.02 comes from the electrons with the atoms held, and −0.07 from the atoms' shifts, to which the vibration at 237 cm⁻¹ (73% Se, 16% Pt and 11% S, by kinetic energy) gives −0.07.", "A plate's most nearly longitudinal thickness vibration has a coupling k² of under 0.1%, however the plate is cut. A shear thickness vibration's k² is up to 0.2%, with the normal along a. Its motion is along (x, y, z) = (0.00, 0.00, 1.00), with an e of 0.07 C/m² in size and a stiffness at zero field of 25.3 GPa. The static permittivity along that normal is 12.9.", "In a film that its substrate holds in the plane, the transverse coefficient e₃₁,f, which is the charge on its faces for a stretch in the plane, is up to 0.11 C/m² in size, with the film's normal along (x, y, z) = (0.93, 0.00, 0.36). With that normal, e₃₁,f is +0.11 C/m² for a stretch along (x, y, z) = (−0.36, 0.00, 0.93), against +0.03 for one across that. Of the +0.11, −0.03 comes from the electrons with the atoms held, and +0.14 from the atoms' shifts, to which the vibration at 237 cm⁻¹ (73% Se, 16% Pt and 11% S, by kinetic energy) gives +0.15. The harvesting figure e₃₁,f²/ε is up to 0.11 GPa, with the normal along (x, y, z) = (0.94, 0.00, 0.35), where the film's relative permittivity is 13.4.", "In size, the largest longitudinal d is 1.0 pC/N, along (x, y, z) = (0.82, 0.00, 0.58). The largest voltage coefficient g of a plate with electrodes on its faces, which is d over the free crystal's permittivity, both along its normal, is 7.8 mV m/N, along (x, y, z) = (0.84, 0.00, 0.54). The largest shear coefficient of any cut is 2.7 pC/N in size, with the field along a, and the shear in a plane that contains the field. The crystal isn't polar, so an equal pressure on all sides gives no polarisation.", "No total e here reaches 0.1 C/m², and two programs' values can differ by 0.02 C/m², so e and the figures that follow from it are rough.", "The remaining notes are on the crystal's structure and ground state.", "At its size, the gap in r²SCAN is typically 20 to 40% too narrow, by our tests, and can be under half the real one."]}, "run_times": {"this_property": ["r²SCAN DFPT Γ-point phonons, permittivity and Born charges with their ground state (8 atoms, 256 k-points, 1,280-point k-mesh for the density and further k-points of its own for the field's response): 2.9 min on 4 vCPUs (AMD EPYC 9R45).", "r²SCAN single point with Berry-phase polarisation, 3 runs (8 atoms, 676 k-points): 35 to 59 s each on 4 vCPUs (Intel Xeon), summing to 2.4 min.", "r²SCAN single point with Berry-phase polarisation, 2 runs (8 atoms, 676 k-points): 8 to 17 s each on 16 vCPUs.", "Together these used 28 vCPU-minutes."]}}